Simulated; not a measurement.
{"formula": "YMg2Rh3", "space_group": "P-3m1", "property": "plasma frequency and Fermi velocity", "method": {"name": "r²SCAN", "program": "The DFT code and BoltzTraP2 26.3.1", "known_error": "In our tests on 28 metals, its plasma frequencies missed the measured ones by 13% in the median and were mostly too high, most of all in the magnets Fe and FeSn, at 1.7 and 2.6 times the measured."}, "notes": ["BoltzTraP2 interpolated the bands from 2234 irreducible k-points. The sums over the Fermi surface are at 300 K, without spin–orbit coupling. The plasma frequency is Drude's, unscreened. All electrons are taken to have one mean free path λ, which isn't calculated. Correlations that make electrons heavier are left out."], "values": {"plasma_frequency_eV": 4.51, "rms_fermi_velocity_1e5_m_per_s": 5.18, "resistivity_times_mean_free_path_1e-16_ohm_m2": 13.3, "lowest_plasma_frequency_eV": 4.42, "highest_plasma_frequency_eV": 4.56, "resistivity_times_mean_free_path_along_best_axis_1e-16_ohm_m2": 13.0, "resistivity_times_mean_free_path_along_worst_axis_1e-16_ohm_m2": 14.0}, "structure": {"cell": {"a": 4.528, "c": 11.153}, "sites": [["Y", "2d", "1/3", "2/3", 0.1727], ["Mg", "1a", 0, 0, 0], ["Mg", "1b", 0, 0, 0.5], ["Mg", "2d", "1/3", "2/3", 0.656], ["Rh", "2c", 0, 0, 0.2589], ["Rh", "2d", "1/3", "2/3", 0.4211], ["Rh", "2d", "1/3", "2/3", 0.9163]], "relaxed_in": "r²SCAN", "starting_structure": "a calculated one from the Alexandria database"}, "ground_state": {"method": "r²SCAN", "program": "dft", "energy_above_hull_meV_per_atom": 8, "magnetic_order": "none"}, "notes_on_the_results": {"notes": ["The plasma frequency is 4.56 eV in the ab plane and 4.42 along c, with a root mean square of 4.51. On their own k-mesh, these sums have 0.48 states per eV and atom at the Fermi level.", "The resistivity times λ is 13.0 × 10⁻¹⁶ Ω m² in the ab plane and 14.0 along c, with a harmonic mean of 13.3.", "The remaining notes are on the crystal's structure and ground state.", "The crystal lies 8 meV per atom above another structure of this formula, one from our own calculations in space group P-3m1 too but with its atoms arranged differently."]}, "run_times": {"this_property": ["r²SCAN single point with band energies (12 atoms, 243 k-points, bands at 54 k-points): 18 s on 4 vCPUs (AMD EPYC).", "r²SCAN single point with band energies, 9 runs (12 atoms, 243 k-points): from 11 s (bands at 119 k-points) to 43 s (bands at 1,117 k-points) on 16 vCPUs (AMD EPYC), summing to 3.6 min.", "BoltzTraP2, band interpolation and Boltzmann transport, 5 runs (12 atoms, 6 bands): from 4 s (54 irreducible k-points) to 29 s (2,234 irreducible k-points) on 4 vCPUs (Intel Xeon), summing to 49 s.", "Together these used 62 vCPU-minutes."]}}